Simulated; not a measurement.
{"material": "amorphous SiO₂/largely crystalline HfO₂ with an oxide layer of 50% Nb and 50% Sc", "family": "dipole layers between amorphous silica and largely crystalline hafnia", "design": {"dopant": "Sc", "codopant": "Nb", "share": 50}, "added_cations_1e14_per_cm2": {"Nb": 3.63, "Sc": 3.63}, "method": "Learned potentials made this structure. NEP89 quenched the two films, and PET-MAD relaxed them, and then, with every mass set to 25 u, melted the middle of the stack at 5000 K, held it at 3200 K for 4.5 ps, cooled it to 1400 K in 9 ps and then to 100 K, and relaxed it. r²SCAN at 500 eV (PAW, Γ point, dipole correction) then relaxed it for up to 12 steps, towards 0.12 eV/Å. Atoms tagged 0 stayed where the potentials put them, and those tagged 2 moved as one body. The undoped stacks' and crystalline oxides' values were calculated beforehand in the DFT code, with the same PAW files. A threshold shift is the vacuum step of a blank, which is the same stack with a layer of HfO₂, less this stack's.", "check_against_measurements": "This method missed its check: for six elements, differences between mean shifts were 0.32 V off, where 0.25 was allowed and predicting no change gives 0.44. That supports a large change's direction, and not its size. The other quantities are unchecked. No measured shift was compared for Nb. Measured with Sc alone, in other stacks: −0.05 V for a whole film of its oxide, with fixed charge taken out (Adachi et al., ECS Transactions 11(4), 157, 2007).", "limits": "There is no silicon channel, gate metal or fixed charge, and the layer was put at the interface by hand. The potentials have no explicit long-range electrostatics. PET-MAD's energies favour large dipoles more than r²SCAN's do, so it probably exaggerates differences between layers. The slab's free faces can set its gap. The melt's height is fixed by an assumed volume for each oxide, which the added thickness mostly repeats.", "note": "This is one small glass. Its step scatters from glass to glass by 0.6 to 1.2 V, depending on the layer, so only the mean of many is a prediction. A state's shares are as the DFT code divides it among the atoms, and another division would give other shares.", "zero_of_the_shifts": "The blank only adds HfO₂ to HfO₂, which should shift nothing, yet its vacuum step lies 0.26 ± 0.05 V from that of the stack with no layer, for an unknown cause. So the zero of these shifts is unsure by about that much, and those from the blank were mostly more negative than the measured ones. This layer's mean shift is negative from the blank and positive from the stack with no layer, so the calculation doesn't show which way it moves a threshold.", "threshold_shift_of_all_cells_V": {"mean": -0.1, "standard_error": 0.065, "cells": 128, "mean_from_the_stack_with_no_layer": 0.164}, "r2SCAN": {"vacuum_step_hafnia_less_silica_eV": -0.721, "slab_gap_eV": 2.829, "highest_filled_state_shares": {"O": 0.94, "Si": 0.0, "Hf": 0.06, "Sc": 0.0, "Nb": 0.0}, "lowest_empty_state_shares": {"O": 0.35, "Si": 0.01, "Hf": 0.01, "Sc": 0.06, "Nb": 0.56}, "threshold_shift_V": -0.779, "largest_force_left_eV_per_angstrom": 0.075, "dopants": {"Nb": {"effective_coordination_number": 4.72, "oxygen_bond_angstrom": 1.929, "share_of_its_oxygens_on_Si": 0.32, "share_of_its_oxygens_on_Hf": 0.53}, "Sc": {"effective_coordination_number": 4.51, "oxygen_bond_angstrom": 2.052, "share_of_its_oxygens_on_Si": 0.53, "share_of_its_oxygens_on_Hf": 0.35}}, "Si_O_Si_bridges": 39, "oxygens_on_one_Si": 18, "O_O_bonds": 0}, "structure_from_the_learned_potentials": {"cell_angstrom": [10.5, 10.5, 29.0], "elements": "O Si O O O O Si O O O Si O O O Si O O Si O Si O Si O O O Si O Si Si O Si Si O O O O Si O O O O O Si O O O O O Si Si Si Si O O O O O O O O Si O O Si Si Si O O Si O Si O O Hf O Hf Hf Hf Hf O Hf O Hf Hf O O Hf O Hf O Hf O Hf O O Hf O O O Hf O Hf O O O O O O O O O O Hf O O O O O O O O O O O Hf Hf Hf O Hf O O Hf O O O O Hf O Hf O Hf O O O O Sc O O Nb O O Sc O O Nb O O O O Sc O O Sc O Nb O O Nb", "tags": "010100001001101001000101011101000010001111011110110101011011111010010011112211221221121212112222111112212221122121222111122212211112121112222121111111111111111111111111", "positions_angstrom": [[2.121, 7.28, 5.071], [6.025, 8.353, 9.794], [10.264, 1.556, 7.806], [5.678, 3.702, 15.595], [2.691, 8.242, 7.561], [8.355, 8.876, 6.626], [4.831, 10.38, 5.955], [0.05, 10.174, 5.845], [5.794, 2.611, 11.603], [6.27, 8.581, 8.194], [0.687, 0.964, 6.582], [1.668, 6.046, 12.296], [1.477, 2.652, 9.714], [10.127, 7.461, 5.442], [0.866, 7.127, 11.277], [0.096, 8.623, 7.858], [5.405, 4.219, 6.221], [5.862, 5.36, 9.895], [1.073, 3.748, 7.411], [0.381, 2.865, 8.565], [3.674, 9.359, 5.376], [8.415, 3.532, 10.186], [3.021, 3.514, 5.548], [6.807, 8.979, 11.122], [0.8, 4.905, 5.087], [1.074, 8.373, 15.651], [6.271, 4.393, 18.125], [4.514, 3.536, 11.772], [0.868, 6.426, 5.655], [4.632, 4.73, 10.72], [1.425, 3.586, 5.836], [3.498, 0.993, 8.178], [4.831, 1.484, 5.481], [4.603, 10.494, 7.547], [5.856, 0.53, 10.133], [6.742, 6.724, 6.464], [9.913, 8.779, 6.396], [4.023, 2.496, 7.78], [3.384, 0.704, 9.755], [3.228, 4.782, 15.199], [7.907, 2.006, 10.011], [8.782, 3.625, 11.785], [6.857, 8.356, 6.708], [3.583, 2.261, 14.851], [7.334, 7.32, 13.445], [9.687, 3.743, 9.239], [6.212, 6.841, 10.36], [1.055, 6.288, 7.274], [4.328, 3.688, 14.713], [6.428, 3.232, 16.948], [1.317, 7.613, 8.164], [1.064, 10.1, 12.507], [0.813, 2.128, 5.433], [0.952, 8.605, 11.935], [2.126, 0.716, 7.325], [4.482, 10.303, 12.25], [3.141, 2.702, 11.714], [6.137, 9.443, 5.712], [7.228, 4.533, 9.863], [1.423, 7.256, 9.746], [4.455, 10.346, 10.642], [1.391, 0.594, 11.257], [0.583, 2.84, 12.257], [5.452, 5.758, 6.834], [6.772, 1.464, 11.039], [3.242, 7.932, 6.043], [4.287, 6.706, 6.228], [4.48, 8.83, 10.051], [4.372, 2.923, 6.236], [5.309, 5.519, 8.441], [1.695, 2.172, 11.234], [7.608, 1.07, 12.39], [4.352, 2.089, 19.872], [9.647, 3.127, 19.847], [2.65, 3.456, 21.908], [4.4, 4.87, 22.394], [4.325, 0.606, 18.354], [9.504, 8.85, 19.779], [4.4, 10.118, 22.407], [6.154, 5.982, 22.113], [6.17, 3.108, 19.821], [9.649, 3.453, 21.912], [0.9, 4.868, 22.394], [4.357, 6.058, 18.674], [7.256, 8.139, 16.061], [2.65, 0.73, 22.111], [2.563, 3.202, 19.69], [4.399, 8.744, 23.879], [8.044, 5.948, 18.709], [7.896, 3.495, 23.866], [0.906, 5.88, 18.15], [7.909, 2.181, 19.731], [9.651, 2.202, 23.496], [2.649, 8.704, 21.924], [4.396, 3.498, 23.864], [0.901, 10.116, 22.407], [1.086, 7.394, 16.92], [7.97, 3.007, 16.597], [4.5, 7.452, 20.094], [0.906, 0.584, 17.67], [7.872, 4.663, 20.261], [7.902, 4.868, 22.397], [0.899, 6.302, 23.924], [0.809, 2.018, 19.5], [4.4, 1.059, 23.924], [6.147, 3.458, 21.91], [6.147, 8.706, 21.924], [2.76, 1.957, 17.796], [1.146, 9.929, 16.091], [0.9, 1.058, 23.925], [0.903, 3.497, 23.864], [2.294, 7.887, 14.676], [2.65, 7.449, 23.503], [5.844, 9.586, 18.116], [7.905, 6.302, 23.927], [9.65, 0.725, 22.116], [6.152, 0.731, 22.113], [9.881, 6.977, 18.871], [4.381, 7.303, 16.766], [5.494, 9.242, 14.395], [7.923, 7.436, 20.098], [9.651, 5.98, 22.109], [9.648, 8.702, 21.922], [4.4, 6.304, 23.923], [6.251, 8.522, 19.848], [7.898, 10.116, 22.409], [6.15, 2.206, 23.494], [9.837, 10.14, 18.303], [2.744, 8.674, 19.874], [0.9, 9.43, 20.363], [0.952, 4.57, 20.2], [2.651, 2.207, 23.493], [4.437, 4.651, 20.176], [2.649, 5.983, 22.108], [9.917, 6.414, 11.355], [2.576, 10.004, 18.395], [8.572, 7.014, 15.027], [7.9, 1.057, 23.929], [9.652, 7.449, 23.503], [0.9, 8.744, 23.879], [6.152, 7.451, 23.505], [2.729, 4.52, 18.09], [7.895, 8.742, 23.88], [5.801, 1.992, 17.762], [4.422, 9.959, 20.222], [3.857, 0.214, 14.322], [10.15, 8.102, 14.86], [2.114, 10.397, 13.645], [5.495, 8.703, 16.427], [4.635, 4.237, 13.222], [7.825, 9.89, 20.324], [3.027, 6.385, 13.811], [6.253, 6.895, 18.424], [9.664, 4.347, 18.229], [9.298, 1.866, 12.845], [9.47, 5.149, 14.349], [2.439, 6.862, 19.052], [0.344, 2.368, 16.56], [10.111, 0.195, 13.003], [10.282, 4.922, 12.539], [4.561, 7.172, 12.771], [8.492, 5.693, 16.578], [2.176, 3.334, 16.424], [4.341, 10.346, 16.292], [9.563, 3.952, 16.078], [0.754, 4.837, 16.314], [9.281, 2.59, 14.441], [5.947, 8.33, 12.775]]}, "structure_after_r2SCAN": {"cell_angstrom": [10.5, 10.5, 29.0], "elements": "O Si O O O O Si O O O Si O O O Si O O Si O Si O Si O O O Si O Si Si O Si Si O O O O Si O O O O O Si O O O O O Si Si Si Si O O O O O O O O Si O O Si Si Si O O Si O Si O O Hf O Hf Hf Hf Hf O Hf O Hf Hf O O Hf O Hf O Hf O Hf O O Hf O O O Hf O Hf O O O O O O O O O O Hf O O O O O O O O O O O Hf Hf Hf O Hf O O Hf O O O O Hf O Hf O Hf O O O O Sc O O Nb O O Sc O O Nb O O O O Sc O O Sc O Nb O O Nb", "tags": "010100001001101001000101011101000010001111011110110101011011111010010011112211221221121212112222111112212221122121222111122212211112121112222121111111111111111111111111", "positions_angstrom": [[2.121, 7.28, 5.071], [6.033, 8.37, 9.8], [10.264, 1.556, 7.806], [5.696, 3.802, 15.618], [2.691, 8.242, 7.561], [8.355, 8.876, 6.626], [4.831, 10.38, 5.955], [0.05, 10.174, 5.845], [5.821, 2.598, 11.604], [6.27, 8.581, 8.194], [0.687, 0.964, 6.582], [1.679, 6.071, 12.294], [1.462, 2.646, 9.726], [10.127, 7.461, 5.442], [0.875, 7.147, 11.284], [0.096, 8.623, 7.858], [5.405, 4.219, 6.221], [5.869, 5.378, 9.897], [1.073, 3.748, 7.411], [0.381, 2.865, 8.565], [3.674, 9.359, 5.376], [8.433, 3.566, 10.179], [3.021, 3.514, 5.548], [6.837, 9.0, 11.106], [0.8, 4.905, 5.087], [1.055, 8.431, 15.66], [6.314, 4.456, 18.145], [4.549, 3.534, 11.777], [0.868, 6.426, 5.655], [4.656, 4.718, 10.715], [1.425, 3.586, 5.836], [3.498, 0.993, 8.178], [4.831, 1.484, 5.481], [4.603, 10.494, 7.547], [5.886, 0.554, 10.087], [6.742, 6.724, 6.464], [9.913, 8.779, 6.396], [4.023, 2.496, 7.78], [3.402, 0.725, 9.757], [3.238, 4.806, 15.174], [7.906, 2.054, 9.966], [8.822, 3.629, 11.769], [6.857, 8.356, 6.708], [3.644, 2.289, 14.863], [7.337, 7.328, 13.445], [9.695, 3.768, 9.215], [6.177, 6.861, 10.377], [1.055, 6.288, 7.274], [4.361, 3.724, 14.717], [6.446, 3.304, 16.964], [1.317, 7.613, 8.164], [1.107, 10.108, 12.531], [0.813, 2.128, 5.433], [0.956, 8.624, 11.936], [2.126, 0.716, 7.325], [4.552, 10.354, 12.241], [3.165, 2.721, 11.712], [6.137, 9.443, 5.712], [7.262, 4.596, 9.876], [1.422, 7.265, 9.744], [4.492, 10.38, 10.638], [1.422, 0.605, 11.278], [0.615, 2.851, 12.281], [5.452, 5.758, 6.834], [6.807, 1.472, 11.01], [3.242, 7.932, 6.043], [4.287, 6.706, 6.228], [4.494, 8.86, 10.058], [4.372, 2.923, 6.236], [5.309, 5.519, 8.441], [1.715, 2.184, 11.249], [7.669, 1.064, 12.334], [4.376, 2.151, 19.88], [9.662, 3.194, 19.867], [2.678, 3.514, 21.927], [4.428, 4.928, 22.412], [4.346, 0.663, 18.356], [9.535, 8.9, 19.801], [4.428, 10.175, 22.426], [6.183, 6.04, 22.132], [6.189, 3.174, 19.851], [9.677, 3.51, 21.931], [0.928, 4.925, 22.412], [4.373, 6.133, 18.696], [7.279, 8.182, 16.057], [2.678, 0.788, 22.13], [2.585, 3.26, 19.709], [4.427, 8.801, 23.898], [8.067, 6.013, 18.722], [7.924, 3.552, 23.885], [0.93, 5.942, 18.164], [7.927, 2.252, 19.734], [9.679, 2.259, 23.514], [2.677, 8.762, 21.942], [4.425, 3.556, 23.883], [0.929, 10.174, 22.426], [1.038, 7.463, 16.934], [7.988, 3.077, 16.606], [4.522, 7.516, 20.112], [0.926, 0.629, 17.675], [7.903, 4.728, 20.276], [7.93, 4.926, 22.416], [0.928, 6.36, 23.943], [0.824, 2.09, 19.51], [4.429, 1.117, 23.943], [6.175, 3.516, 21.928], [6.176, 8.763, 21.943], [2.778, 2.015, 17.805], [1.156, 9.992, 16.083], [0.929, 1.116, 23.944], [0.931, 3.554, 23.883], [2.257, 7.903, 14.687], [2.679, 7.507, 23.522], [5.861, 9.65, 18.125], [7.934, 6.36, 23.946], [9.678, 0.783, 22.135], [6.18, 0.788, 22.132], [9.91, 7.019, 18.917], [4.391, 7.331, 16.748], [5.539, 9.267, 14.399], [7.938, 7.491, 20.109], [9.68, 6.038, 22.128], [9.676, 8.759, 21.941], [4.428, 6.361, 23.942], [6.277, 8.592, 19.865], [7.927, 10.173, 22.428], [6.179, 2.264, 23.513], [9.875, 10.166, 18.306], [2.769, 8.742, 19.893], [0.929, 9.5, 20.379], [0.984, 4.632, 20.213], [2.679, 2.264, 23.512], [4.473, 4.716, 20.189], [2.677, 6.04, 22.127], [9.925, 6.432, 11.362], [2.598, 10.061, 18.399], [8.587, 7.054, 15.03], [7.929, 1.114, 23.948], [9.68, 7.506, 23.522], [0.929, 8.801, 23.898], [6.18, 7.509, 23.524], [2.757, 4.579, 18.104], [7.924, 8.8, 23.899], [5.799, 2.06, 17.744], [4.444, 10.023, 20.232], [3.928, 0.244, 14.328], [10.135, 8.179, 14.856], [2.192, 10.375, 13.64], [5.526, 8.727, 16.454], [4.698, 4.235, 13.221], [7.856, 9.946, 20.333], [3.028, 6.427, 13.827], [6.269, 6.98, 18.422], [9.691, 4.401, 18.236], [9.336, 1.873, 12.861], [9.495, 5.203, 14.356], [2.46, 6.946, 19.04], [0.352, 2.437, 16.574], [10.171, 0.222, 13.058], [10.296, 4.944, 12.55], [4.561, 7.216, 12.789], [8.532, 5.764, 16.597], [2.203, 3.392, 16.445], [4.372, 10.371, 16.291], [9.592, 4.005, 16.096], [0.786, 4.898, 16.322], [9.282, 2.648, 14.436], [5.968, 8.352, 12.775]]}, "run_times": ["melt and quench of 2 cells with the learned potential PET-MAD, 64 runs (168 atoms): 2,104 to 5,550 s each on 4 vCPUs (AMD EPYC, Intel Xeon).", "r²SCAN relaxation, 128 runs (168 atoms): 101 to 1,248 s each on 16 vCPUs (AMD EPYC, Intel Xeon).", "HSE06 single point, 4 runs (168 atoms): 422 to 907 s each on 16 vCPUs (AMD EPYC, Intel Xeon)."]}